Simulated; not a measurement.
{"material": "amorphous Al₆₈Mg₃₂ oxide", "family": "silicate glasses and oxynitrides", "design": {"base": "Al", "second": "Mg", "second_percent": 32, "third": null, "third_percent": 0, "fourth": null, "fourth_percent": 0, "nitrogen": 0}, "nominal_atomic_percent": {"Al": 29.06, "Mg": 13.68, "O": 57.26}, "method": "One cell of this glass, which learned potentials quenched from the melt and DFT then relaxed. One cell's values scatter about the glass's. Springs kept the hot anions from pairing. So fast a quench leaves more disorder than a real glass has, and the composition may really crystallise or unmix. VASP then calculated the cells in r²SCAN+rVV10 at one k-point, without spin. A learned potential proposes how the ions follow a strain or a field, and directions in which it slides are pinned. That can leave one cell's modulus a fifth too high. The moduli are Voigt's averages, an upper bound. Neighbours are counted within 1.32 times the cation's usual distance to its three nearest anions, and their means are over the cations. The mean bond length averages each kind of bond's median. The formation energy is from the elements' crystals and molecules, with no correction. The electrons' responses are plain r²SCAN's. The spectrum is of independent electrons on a finer mesh, with the empty bands raised by HSE06's shift. Tauc's line is fitted where α is 30,000 to 200,000 per cm, and no gap is given where it ends well below the cells' lowest transitions. The index is at 633 nm, from ε∞ in a finite field, with that spectrum's dispersion.", "check_against_measurements": {"summary": "Against measurements on dense films and bulk glasses of oxides and oxynitrides, this method's mean error, and its root-mean-square error in a change, were: density 1% low and 5% (45 cases); Young's modulus 18% low and 21% (29 cases); index 1% high and 3% (34 cases); dielectric constant κ 3% low and 37% (76 cases); Tauc gap 13% low and 23% (31 cases, and 1 with no value). Over amorphous materials of all sorts, they were 1% high and 2% for 50 bond lengths, and 1% high and 13% for 53 coordination numbers. No formation energy or thermal conductivity was compared.", "properties": {"density": {"bar": "met", "least_change_taken_as_resolved": "12%"}, "Young's modulus": {"bar": "missed, with an error in a change of 21% (23% among films), against a bar of 11% and 64% for predicting no change", "least_change_taken_as_resolved": "26%"}, "refractive index": {"bar": "missed, with an error in a change of 4.1% among films, against a bar of 3.5% and 19% for predicting no change", "least_change_taken_as_resolved": "7%"}, "dielectric constant κ": {"bar": "missed, with an error in a change of 37% (45% among films), against a bar of 15% and 90% for predicting no change", "least_change_taken_as_resolved": "45%"}, "Tauc gap": {"bar": "missed, with an error in a change of 23%, against a bar of 9% and 39% for predicting no change", "least_change_taken_as_resolved": "26%"}, "mean bond length": {"bar": "missed, with an error in a change of 2.7% among films, against a bar of 2% and 22% for predicting no change", "least_change_taken_as_resolved": "4%"}, "mean coordination number": {"bar": "missed, with an error in a change of 13% (15% among films), against a bar of 10% and 69% for predicting no change", "least_change_taken_as_resolved": "17%"}}}, "atoms_in_the_cell": {"Al": 28, "Mg": 14, "O": 56}, "density_g_per_cm3": 3.004, "youngs_modulus_gpa": 136.692, "mean_coordination": 4.524, "mean_bond_length_angstrom": 1.874, "formation_energy_ev_per_atom": -3.131, "bulk_modulus_gpa": 113.871, "shear_modulus_gpa": 52.576, "failures": [], "structure_from_the_learned_potential": {"cubic_cell_side_angstrom": 10.337, "positions_angstrom": {"Al": [[10.222, 8.833, 7.489], [2.483, 4.153, 2.448], [10.236, 7.986, 3.171], [8.149, 7.274, 8.258], [8.918, 0.343, 2.302], [4.756, 3.241, 8.118], [1.586, 7.003, 0.811], [4.209, 5.66, 6.823], [9.782, 1.941, 9.834], [7.999, 2.26, 4.89], [0.249, 0.209, 4.924], [1.884, 3.04, 8.576], [5.25, 3.103, 0.533], [0.958, 3.301, 5.497], [7.205, 3.939, 2.947], [5.596, 8.055, 6.588], [2.297, 9.248, 3.128], [9.837, 6.22, 5.653], [9.047, 4.227, 7.56], [4.979, 0.423, 9.249], [2.964, 8.665, 8.724], [3.762, 1.275, 2.959], [5.104, 8.724, 3.654], [7.991, 9.914, 9.643], [7.533, 6.883, 3.701], [4.965, 5.892, 2.192], [0.174, 4.647, 0.021], [9.74, 3.284, 2.106]], "Mg": [[6.412, 0.969, 1.963], [8.571, 6.314, 0.954], [6.275, 8.367, 0.621], [1.435, 6.371, 7.935], [5.122, 0.882, 5.797], [2.928, 8.597, 5.898], [7.718, 9.54, 5.535], [3.354, 5.266, 9.975], [6.851, 4.881, 5.985], [6.343, 5.303, 9.367], [7.178, 1.882, 7.735], [2.74, 1.284, 0.389], [4.569, 3.587, 4.603], [2.45, 6.151, 4.339]], "O": [[5.062, 4.943, 0.686], [4.898, 9.286, 5.49], [3.379, 10.112, 9.532], [7.841, 1.062, 3.441], [5.022, 10.333, 2.891], [7.846, 9.876, 1.11], [2.471, 0.358, 2.18], [1.551, 4.743, 9.122], [3.376, 8.019, 3.861], [5.084, 1.318, 0.41], [3.564, 2.776, 1.917], [7.845, 5.505, 7.887], [4.755, 3.957, 6.491], [8.056, 3.224, 6.568], [5.505, 6.42, 5.93], [9.625, 9.683, 6.108], [6.825, 8.394, 4.133], [8.799, 7.307, 2.556], [10.32, 4.658, 6.35], [9.128, 8.783, 8.904], [4.559, 5.376, 8.488], [9.585, 1.667, 1.291], [7.113, 0.995, 5.926], [10.225, 1.91, 5.037], [3.506, 3.027, 9.379], [9.945, 9.741, 3.379], [8.924, 4.427, 1.041], [2.474, 7.274, 9.661], [8.482, 1.114, 9.029], [1.922, 2.876, 6.881], [1.151, 1.743, 9.559], [6.197, 3.324, 9.183], [2.588, 5.725, 1.486], [7.314, 6.994, 9.934], [6.715, 5.632, 2.74], [2.646, 6.285, 6.325], [6.494, 2.915, 1.77], [3.933, 1.811, 4.579], [0.052, 6.411, 0.205], [5.217, 7.647, 2.056], [1.693, 4.143, 4.093], [8.827, 3.503, 3.554], [8.223, 6.072, 5.07], [0.975, 3.733, 1.438], [5.128, 1.43, 7.77], [6.281, 9.6, 9.395], [1.272, 8.182, 2.073], [1.821, 9.832, 4.75], [9.902, 7.065, 7.261], [9.665, 3.571, 9.074], [1.622, 8.771, 7.571], [3.99, 5.068, 3.437], [6.532, 3.467, 4.505], [0.538, 7.004, 4.476], [4.225, 8.16, 7.658], [7.247, 8.268, 7.076]]}}, "structure_relaxed_by_dft": {"cubic_cell_side_angstrom": 10.326, "positions_angstrom": {"Al": [[10.208, 8.82, 7.478], [2.474, 4.146, 2.44], [10.229, 7.981, 3.168], [8.141, 7.264, 8.245], [8.9, 0.339, 2.304], [4.754, 3.252, 8.116], [1.59, 7.003, 0.808], [4.209, 5.669, 6.822], [9.766, 1.932, 9.823], [7.997, 2.255, 4.888], [0.255, 0.209, 4.918], [1.879, 3.023, 8.563], [5.237, 3.098, 0.54], [0.955, 3.297, 5.489], [7.194, 3.933, 2.955], [5.594, 8.055, 6.573], [2.31, 9.239, 3.124], [9.834, 6.205, 5.643], [9.041, 4.219, 7.553], [4.969, 0.425, 9.237], [2.967, 8.653, 8.713], [3.759, 1.286, 2.943], [5.1, 8.716, 3.652], [7.976, 9.894, 9.632], [7.526, 6.872, 3.696], [4.958, 5.885, 2.197], [0.178, 4.645, 0.017], [9.725, 3.286, 2.1]], "Mg": [[6.405, 0.967, 1.962], [8.579, 6.328, 0.938], [6.256, 8.358, 0.623], [1.436, 6.368, 7.928], [5.116, 0.894, 5.787], [2.925, 8.589, 5.894], [7.708, 9.538, 5.522], [3.349, 5.258, 9.965], [6.842, 4.876, 5.986], [6.345, 5.29, 9.375], [7.17, 1.879, 7.725], [2.736, 1.284, 0.385], [4.564, 3.591, 4.603], [2.453, 6.144, 4.332]], "O": [[5.051, 4.939, 0.69], [4.897, 9.289, 5.482], [3.367, 10.109, 9.51], [7.825, 1.051, 3.447], [5.008, 10.32, 2.882], [7.835, 9.859, 1.108], [2.469, 0.361, 2.17], [1.553, 4.733, 9.105], [3.377, 8.003, 3.865], [5.074, 1.312, 0.411], [3.558, 2.78, 1.895], [7.84, 5.498, 7.885], [4.763, 3.963, 6.49], [8.046, 3.223, 6.563], [5.5, 6.421, 5.916], [9.619, 9.661, 6.091], [6.814, 8.379, 4.131], [8.792, 7.3, 2.553], [10.31, 4.645, 6.339], [9.117, 8.768, 8.894], [4.562, 5.368, 8.486], [9.565, 1.664, 1.292], [7.107, 0.994, 5.928], [10.203, 1.906, 5.044], [3.498, 3.028, 9.372], [9.934, 9.731, 3.379], [8.916, 4.439, 1.033], [2.496, 7.261, 9.656], [8.47, 1.106, 9.017], [1.915, 2.854, 6.868], [1.145, 1.731, 9.547], [6.192, 3.319, 9.186], [2.572, 5.713, 1.483], [7.308, 6.993, 9.921], [6.697, 5.621, 2.754], [2.639, 6.275, 6.317], [6.477, 2.911, 1.78], [3.929, 1.819, 4.563], [0.062, 6.414, 0.183], [5.201, 7.638, 2.054], [1.675, 4.132, 4.079], [8.816, 3.5, 3.55], [8.219, 6.06, 5.064], [0.972, 3.727, 1.428], [5.119, 1.437, 7.764], [6.266, 9.585, 9.383], [1.279, 8.174, 2.075], [1.825, 9.819, 4.745], [9.891, 7.052, 7.25], [9.658, 3.565, 9.065], [1.616, 8.748, 7.571], [3.978, 5.059, 3.435], [6.524, 3.461, 4.511], [0.544, 6.996, 4.47], [4.215, 8.144, 7.635], [7.243, 8.26, 7.064]]}}, "run_times": ["melt and quench on the learned potential PET-MAD-S 1.6 (with VASP's single points, to correct its pressure), 6 runs (98 to 103 atoms): 5,500 to 5,881 s each on 4 vCPUs (AMD EPYC).", "r²SCAN+rVV10 relaxation in VASP, 6 runs (98 to 103 atoms): 167 to 296 s each on 16 vCPUs (AMD EPYC, Intel Xeon).", "r²SCAN response to a field in VASP, 4 runs (103 atoms): 617 to 902 s each on 16 vCPUs (AMD EPYC).", "r²SCAN+rVV10 force constants in VASP, 4 runs (103 atoms): 554 to 725 s each on 16 vCPUs (AMD EPYC).", "r²SCAN+rVV10 elastic constants in VASP, 6 runs (98 to 103 atoms): 511 to 956 s each on 16 vCPUs (AMD EPYC).", "HSE06 levels in VASP, 4 runs (103 atoms): 88 to 254 s each on 16 vCPUs (AMD EPYC, Intel Xeon).", "r²SCAN optical spectrum in VASP, 4 runs (103 atoms): 311 to 658 s each on 16 vCPUs (AMD EPYC)."]}